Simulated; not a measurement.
{"formula": "ErPO4", "space_group": "I4_1/amd", "property": "relaxed structure and ground state", "method": {"name": "vdW-DF3-opt2", "program": "VASP 6.6.1", "in_general": "The crystal is relaxed with density functional theory in VASP, a plane-wave PAW code, using vdW-DF3-opt2, a nonlocal van der Waals functional, with spin. DFT starts from a learned potential's guess (PET-MAD or PET-OMat) where that lies near the starting structure, and from the starting structure too where the guess goes far. A few collinear magnetic orders are tried wherever a moment survives, and the relaxation keeps the starting symmetry unless such an order lowers it. All this is at 0 K, for perfectly ordered crystals, without zero-point energy, spin–orbit coupling or a Hubbard U. VASP gives the energies, forces and stresses, and our own optimiser moves the atoms and the cell, with the stress corrected for the finite cutoff.", "caveats": ["Holding 4f in the core can leave false steps in formation energy against La and Lu, which keep it in the valence. We haven't measured them in vdW-DF3-opt2. A frozen 4f shell overstates the lanthanides' contraction. In our r²SCAN tests against measured cells, insulators' volumes were typically 2% too large with Pr or Nd and 1 to 2% too small with Dy to Tm, against 0.5% too large with Y, La or Lu.", "Our PAW files hold the 4f electrons of Er in the core, as those of a trivalent ion, so its 4f moments and levels are left out unless a method treats that shell by name."]}, "notes": ["Er is calculated as trivalent, with its 4f electrons held in the core, so their moment and levels are left out.", "Holding 4f in the core can leave false steps in formation energy against La and Lu, which keep it in the valence. We haven't measured them in vdW-DF3-opt2. A frozen 4f shell overstates the lanthanides' contraction. In our r²SCAN tests against measured cells, insulators' volumes were typically 2% too large with Pr or Nd and 1 to 2% too small with Dy to Tm, against 0.5% too large with Y, La or Lu."], "values": {"volume_Å3_per_atom": 11.69, "density_g_per_cm3": 6.21, "formation_energy_eV_per_atom": -3.225, "band_gap_eV": 6.02, "least_direct_gap_eV": 6.02, "magnetic_order_without_4f_moments": "none"}, "structure": {"origin_choice": 2, "cell": {"a": 6.84, "c": 5.998}, "sites": [["Er", "4a", 0, 0.75, 0.125], ["P", "4b", 0, 0.25, 0.375], ["O", "16h", 0, 0.0733, 0.213]], "relaxed_in": "vdW-DF3-opt2", "starting_structure": "a measured one from the Crystallography Open Database", "before_relaxation": {"space_group": "I4_1/amd", "origin_choice": 2, "cell": {"a": 6.851, "c": 5.997}, "sites": [["Er", "4a", 0, 0.75, 0.125], ["P", "4b", 0, 0.25, 0.375], ["O", "16h", 0, 0.0743, 0.216]]}}, "measured": ["Measured at an unlisted temperature: a = 6.851 Å and c = 5.997 Å (Ni et al., American Mineralogist 80, 21, 1995; COD 9001658). The relaxed volume is 0.3% smaller. In the measured cell, the relaxed fractional coordinates put every atom within 0.02 Å of its measured place."], "notes_on_the_results": {"notes": ["Relaxed ErPO₄: space group I4_1/amd, 12 atoms in the primitive cell, 11.69 Å³ per atom, 6.21 g/cm³", "Neighbours: Er has 8 O (4 at 2.27 and 4 at 2.36 Å) [distorted ErO₈ triangular dodecahedron]. P has 4 O at 1.55 Å. O has 1 P at 1.55 Å and 2 Er at 2.27 and 2.36 Å. The shortest Er–Er distance is 3.73 Å.", "Formation energy: −3.225 eV per atom, from hcp Er (space group P6_3/mmc), black P (space group Cmce; measured enthalpies usually start from red P or else from white P, which lies higher) and O₂ molecules.", "Magnetism: no moments survive from a start with parallel spins. Er's 4f moment is left out, since its 4f electrons are held in the core.", "Band gap (vdW-DF3-opt2): 6.02 eV, direct, at Γ."]}, "run_times": {"this_calculation": ["VASP, vdW-DF3-opt2 single point, 2 runs (12 atoms): 40 s (32 k-points, spin-polarised, light settings) and 43 s (144 k-points) on 16 vCPUs (AMD EPYC).", "The learned potential PET-OMat, finite-difference Hessian to precondition DFT's relaxation (12 atoms): 7 s on 4 vCPUs (AMD EPYC).", "VASP, vdW-DF3-opt2 relaxation (12 atoms, 32 k-points, 3 steps): 65 s on 16 vCPUs (Intel Xeon).", "VASP, vdW-DF3-opt2 single point with band energies (12 atoms, 4×4×4 k-mesh, bands at 53 k-points): 56 s on 16 vCPUs (AMD EPYC).", "Together these used 55 vCPU-minutes."]}}